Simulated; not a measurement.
{"formula": "Sr2Rh3ZnSb4", "space_group": "P-4m2", "property": "electric field gradients and quadrupole couplings", "method": {"name": "r²SCAN", "program": "dft", "known_error": "In our tests on 74 crystals, 83 quadrupole couplings of various elements lay typically 10% from the measured ones, and within 25% four times in five, though small ones can be far off."}, "notes": ["The gradients are for atoms at rest. Vzz is the tensor's principal value of largest size. A coupling is the size of eQVzz/h, for the isotope's tabulated quadrupole moment Q (Stone, IAEA, INDC(NDS)-0833, 2021). A site's number counts its element's sites in the structure's order.", "Spin–orbit coupling is left out, which can move the gradients at and beside Sb. In our tests it moved some heavy elements' by next to nothing, and Bi's in Bi₂Se₃ by over half."], "caution": "Some of these results are doubtful; see the notes after them.", "structure": {"cell": {"a": 4.596, "c": 10.696}, "sites": [["Sr", "2g", 0, 0.5, 0.2497], ["Rh", "1a", 0, 0, 0], ["Rh", "2g", 0, 0.5, 0.6181], ["Zn", "1b", 0.5, 0.5, 0], ["Sb", "1c", 0.5, 0.5, 0.5], ["Sb", "1d", 0, 0, 0.5], ["Sb", "2g", 0, 0.5, 0.8647]], "relaxed_in": "r²SCAN", "starting_structure": "a calculated one from the Alexandria database"}, "values": {"sites": {"Sr": {"Vzz_1e21_V_per_m2": -1.8, "asymmetry": 0.85, "isotope": "87Sr", "quadrupole_coupling_size_MHz": 13.3, "highest_NQR_line_MHz": 2.07}, "Rh1": {"Vzz_1e21_V_per_m2": -0.81, "asymmetry": 0.0}, "Rh2": {"Vzz_1e21_V_per_m2": -4.66, "asymmetry": 0.22}, "Zn": {"Vzz_1e21_V_per_m2": -1.34, "asymmetry": 0.0, "isotope": "67Zn", "quadrupole_coupling_size_MHz": 3.95, "highest_NQR_line_MHz": 1.18}, "Sb1": {"Vzz_1e21_V_per_m2": -17.9, "asymmetry": 0.0, "Vzz_axis": "along c", "isotope": "121Sb", "quadrupole_coupling_size_MHz": 235, "highest_NQR_line_MHz": 70.4}, "Sb2": {"Vzz_1e21_V_per_m2": -15.8, "asymmetry": 0.0, "Vzz_axis": "along c", "isotope": "121Sb", "quadrupole_coupling_size_MHz": 208, "highest_NQR_line_MHz": 62.3}, "Sb3": {"Vzz_1e21_V_per_m2": -4.55, "asymmetry": 0.96, "Vzz_axis": "at right angles to c", "isotope": "121Sb", "quadrupole_coupling_size_MHz": 59.7, "highest_NQR_line_MHz": 15.9}}}, "ground_state": {"method": "r²SCAN", "program": "dft", "energy_above_hull_meV_per_atom": 73, "magnetic_order": "none"}, "notes_on_the_results": {"notes": ["By Löwdin's projections, Sb1's p orbital along the axis of Vzz holds 1.26 electrons, and the two across it 1.02 each on average; Sb2's p orbital along the axis of Vzz holds 1.25 electrons, and the two across it 1.04 each on average; Sb3's p orbital along the axis of Vzz holds 1.23 electrons, and the two across it 1.26 each on average. These counts move charge from anions to cations, so they compare only between sites with like neighbours, and to about 0.03 electron. In our tests such counts followed large changes of a gradient, but not always those of about 10%.", "At Sr, Rh1, Rh2 and Zn, a coarser mesh of k-points may change the gradient by up to a quarter, or by 0.04 × 10²¹ V/m² where it is small.", "Where the asymmetry is near 1, Vzz's sign and axis say little."]}, "run_times": {"this_property": ["r²SCAN single point with electric field gradients (10 atoms, 1,690 k-points): 20 s on 16 vCPUs (AMD EPYC).", "r²SCAN single point with electric field gradients (10 atoms, 784 k-points): 34 s on 4 vCPUs (AMD EPYC).", "r²SCAN single point (10 atoms, 384 k-points): 30 s on 4 vCPUs (AMD EPYC).", "Together these used 9.6 vCPU-minutes."]}}